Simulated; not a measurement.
{"title": "Electromigration: the electrons' wind on Hf as it jumps into a vacancy of HfSi", "method": "Plane-wave PAW DFT, at 570 eV with a Fermi–Dirac smearing of 0.1 eV and no spin–orbit coupling, in a cell of 128 sites at the cold lattice. r²SCAN relaxed this named jump's ends, from shaken starts, and its path, by a nudged elastic band of five images that also tried three routes to the side, and searched its start and top for lower electronic states. Other routes through the crystal weren't searched here. On a spline through that band, and with no further relaxation, 13 images (half of them by symmetry) gave self-consistent Hamiltonians on 4×4×4 k-points, which the program projected on s, p and d orbitals on 2×2×2. The highest energy is that of a parabola through the top three. The wind is from our own script, and not from that program. It sets each Hamiltonian into the infinite crystal, solves for the scattered waves at the Fermi level (broadened by 0.06 eV) to all orders, fills them as a current would with one relaxation time for all, and sums their work on the atom and its yielding neighbours. Between images it interpolates the Hamiltonians by a cubic, and takes more points of that wherever the force peaks. PBEsol, RPBE and LAK take the same path, scaled to each one's own volume of the crystal, and start from the same spin state. This is a jump in the bulk, whereas atoms in a thin line mostly move along its boundaries and faces. LAK's energies aren't given.", "our tests": "From cells of 64 sites to ones of 108 or 125, r²SCAN's K changed by 1 to 11% for the own atoms of Al, Cu and Mo, by 9 µΩ·cm (over half of a value near zero) for Rh's, and by 40% for Ni in NiAl. From about 100 sites to twice as many, it changed by 7% for that jump and by 4% for one of Al in CuAl2. Twice as many images changed it by 2% or less for Mn in Cu and Nb in Al3Nb, by 3 and 12 µΩ·cm (17% and nearly all, of values near zero) for Ir in IrAl and Rh in RhSi, and by 6 to 48% for Co in Cu, Rh, Ir, W and Co2Si, whose electronic state seems to switch on the way. A band of 11 images changed it by at most 5% in five crooked jumps, and twice the broadening raised Mo's by 11%. On unrelaxed jumps in PBEsol, a rough second route through the program's own linear response gave the force at the top within about 15% in Cu and Al and 35% in Mo. The single relaxation time is untested, and matters most where electrons and holes nearly cancel.", "lab check": "This method missed its lab check. Against 14 firmly measured effective charges times resistivities, nearly all in noble or simple metals, the main method had the wrong sign in 1 (sodium, whose cold cell distorted), and erred by a factor of 1.7 on average, with a wrong sign counted as tenfold. Against 14 less certain ones it had the wrong sign in 4, and the factor was 3.3. In transition metals its sign was wrong in 3 of 4. Most measurements include the direct force, and laboratories differ severalfold. We found none for Ru, Mo, Rh, Ir, W or a compound.", "host": {"formula": "HfSi", "structure": "FeB type", "space group": "Pnma (62)", "a, b and c in r²SCAN, Å": [6.869, 3.771, 5.227]}, "jump": {"sites": "from the Hf site to another", "length, Å": 3.33, "in units of a, b and c": [-0.35, 0.5, 0.25], "its path, in r²SCAN": "With its copies this jump leads only along chains. By itself it then carries matter only that way, so K along the jump needn't be that of the drift."}, "result": {"about": "K is the current's work over the whole jump, divided by the jump's length, the charge e and the current density. It's negative where the atom is pushed along the electrons' flow, towards the anode, and K over the metal's resistivity is the wind's part of this jump's effective charge Z*. The field's direct force isn't in it. An element's measured Z* combines all the jumps that carry it through the crystal, and a solute's also has the flow of vacancies around it.", "the wind's coefficient K, in µΩ·cm, for a current along the jump": {"r²SCAN": -87, "PBEsol": -67, "RPBE": -91, "LAK": -96}, "K with the Fermi level 0.05 eV lower and higher, in r²SCAN": [-134, -42], "direction": "As calculated, with the current along the jump, the wind pushes it along the electrons' flow in each method, and their range is 34% of their mean. K's real sign may be the opposite, since this method often had the wrong sign against the few, uncertain measurements in transition metals.", "K for other currents, over the jump's length in their direction, in r²SCAN": {"along a": -73, "along b": -115}, "the size of its mean force at 10 MA/cm², in r²SCAN, eV/µm": 0.087, "the highest energy over the start, with no current, eV": {"r²SCAN": 3.41, "PBEsol": 3.4, "RPBE": 3.17}, "rates": {"about": "The common logarithm of (kT/h) exp(−E/kT), per second, for this jump once the vacancy is there, with the highest energy as E. The prefactor is assumed, so it may be a power of ten or two off. In our tests, larger cells changed such barriers by up to 7%, or by up to about 2.5 powers of ten at 105 °C.", "105 °C": {"r²SCAN": -32.6, "PBEsol": -32.4, "RPBE": -29.4}, "400 °C": {"r²SCAN": -12.4, "PBEsol": -12.3, "RPBE": -10.6}}}, "along the path, in r²SCAN": {"the atom's progress along the jump at each image, Å": [-0.02, 0.19, 0.44, 0.73, 1.04, 1.35, 1.67, 1.98, 2.29, 2.61, 2.9, 3.14, 3.35], "energy at each image, eV": [0.0, 0.2, 0.75, 1.59, 2.52, 3.19, 3.41, 3.19, 2.52, 1.59, 0.75, 0.2, 0.0], "K in each stretch between images, µΩ·cm": [295, 276, 71, -187, -359, -394, -394, -359, -186, 71, 277, 295], "its nearest atoms in r²SCAN, Å": {"at the start": ["1 Si at 2.68", "1 Si at 2.69", "2 Si at 2.70", "1 Si at 2.71", "1 Si at 2.84", "1 Si at 2.86"], "at the top": ["2 Si at 2.46"]}, "the whole defect's resistivity, µΩ·cm per at.%": {"by our script, with Ziman's formula, along the jump": {"at the start": 91.0, "at the middle image": 167.0}}}, "series": ["The electrons' wind on the host atoms in conductors for wiring"], "structures, in r²SCAN": {"crystal": {"primitive vectors, Å": [[0.0, 3.7706, 0.0], [0.0, 0.0, 5.2267], [6.869, 0.0, 0.0]], "atoms, Å": ["Hf 1.2055 0.9426 1.956", "Hf 5.6635 2.828 3.2708", "Hf 2.229 2.828 4.5693", "Hf 4.64 0.9426 0.6574", "Si 0.2951 0.9426 4.4999", "Si 6.5739 2.828 0.7268", "Si 3.1394 2.828 1.8866", "Si 3.7296 0.9426 3.3401"], "supercell, in primitive vectors": [[0, 0, 2], [2, 2, 1], [-2, 2, -1]]}, "the jump's two sites, Å": [[1.2055, 0.9426, 1.956], [-1.2055, 2.8279, 3.2708]], "the atom and its nearest at the start, from its first site": ["Hf 0.023 0.008 -0.009", "Si 1.94 1.887 -0.064", "Si 1.934 -1.883 -0.068", "Si -0.987 0.076 2.494", "Si -1.516 1.887 -1.187", "Si -1.501 -1.872 -1.217", "Si -0.913 0.02 -2.686", "Si 2.525 0 1.385", "Hf -2.416 -1.883 1.319", "Hf 1.017 -1.875 -2.609", "Hf 1.027 1.886 -2.627", "Hf 1.016 -1.873 2.62", "Hf 1.043 1.886 2.623", "Hf 3.431 0 -1.3", "Hf -3.441 0.002 -1.315", "Hf 0.022 3.766 -0.008", "Hf 0.002 -3.766 0.001", "Si -4.257 0.067 1.362", "Si -0.987 3.697 2.494", "Si 2.527 -0.002 -3.848"], "the atom and its nearest at the top, from its first site": ["Hf -1.205 0.943 0.657", "Si -0.842 -0.108 2.848", "Si -1.569 1.993 -1.533", "Hf 1.056 1.852 2.669", "Hf -3.467 0.034 -1.354", "Hf -0.003 3.778 -0.081", "Hf -2.408 -1.893 1.396", "Si 1.783 1.775 -0.048", "Si -4.194 0.11 1.362", "Si -1.01 3.615 2.41", "Si -1.4 -1.73 -1.095", "Si -1.501 1.875 4.019", "Si -0.91 0.01 -2.704", "Si 2.506 -0.035 1.399", "Si -4.917 1.92 -0.084", "Hf -3.41 -0.007 3.956", "Hf 0.999 1.892 -2.641", "Hf -3.457 3.819 -1.33", "Hf 1.046 -1.934 2.645", "Si -4.276 3.733 1.358", "Si 1.865 -1.847 -0.043"]}, "run_times": ["r²SCAN relaxation of the perfect crystal (8 atoms): 45 s on 8 vCPUs (AMD EPYC).", "r²SCAN relaxations and nudged elastic band in the DFT code, in which at least one calculation stopped for want of memory (127 atoms): 4,652 s on 16 vCPUs (AMD EPYC).", "r²SCAN relaxations and nudged elastic band in the DFT code (127 atoms): 294 s on one H100.", "r²SCAN single points along a jump, with their models in local orbitals, in the DFT code (127 atoms): 3,696 s on 32 vCPUs (AMD EPYC).", "PBEsol stresses of the perfect crystal, for its volume, in the DFT code (8 atoms): 83 s on 8 vCPUs (AMD EPYC).", "PBEsol single points along a jump, with their models in local orbitals, in the DFT code (127 atoms): 4,570 s on 32 vCPUs (Intel Xeon).", "RPBE stresses of the perfect crystal, for its volume, in the DFT code (8 atoms): 84 s on 8 vCPUs (AMD EPYC).", "RPBE single points along a jump, with their models in local orbitals, in the DFT code (127 atoms): 10,753 s on 32 vCPUs (AMD EPYC 9755).", "LAK stresses of the perfect crystal, for its volume, in the DFT code (8 atoms): 76 s on 8 vCPUs (AMD EPYC).", "LAK single points along a jump, with their models in local orbitals, in the DFT code (127 atoms): 4,685 s on 32 vCPUs (AMD EPYC).", "r²SCAN residual resistivity in the DFT code, in which at least one calculation stopped for want of memory: 83 s on 16 vCPUs (AMD EPYC).", "r²SCAN residual resistivity in the DFT code (127 atoms): 36 s on one H100."]}